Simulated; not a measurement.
{"formula": "RbPSe2S", "space_group": "Immm", "property": "lattice thermal conductivity", "of": {"temperature_K": 300}, "method": {"name": "the phonons' Boltzmann equation with three-phonon, four-phonon and isotope scattering, and wave-like tunnelling between branches, on forces from r²SCAN+rVV10", "program": "The DFT code, phono3py 4.13 and FourPhonon 1.3, with our own scripts for the force constants", "known_error": "In our test of r²SCAN near 300 K on 7 crystals with such strongly damped phonons, it was typically a factor of 1.4 from the measured value, and mostly too low."}, "notes": ["The crystal is taken as perfectly ordered, and any mixing of its elements on one kind of site, as in a solid solution, would usually lower the conductivity, and greatly if their masses differ widely.", "The conductivity is a mean over directions, for the perfect lattice as it is at 0 K, whether or not that survives to this temperature.", "The force constants were fitted to the forces in 128 randomly displaced supercells, with Born charges found by perturbation theory with r²SCAN.", "The strongest bonds set the cubic forces' share, which says little of a loosely held atom.", "The carriers' medians are weighted by the heat that each mode carries, and that of the free path needn't be the product of the other two. These medians follow whichever modes still carry the heat, so more scattering can raise them.", "The carriers' speed along a direction is only its part that way, and the figures that name no direction are of the mean.", "Branches are counted from the lowest at each wavevector.", "The phonons' mesh has 882 wavevectors, and a listed mode's share of the heat is that of all its equivalent wavevectors together. The modes nearest Γ also stand for the longer waves that the mesh misses, so their shares, and those of the lowest frequencies, depend on the mesh. The four-phonon rates are sampled at random, so the lifetime and share of a mode that is scattered mostly that way can be far off.", "Tunnelling between branches is in the conductivity, and is left out of the shares of the heat and of the medians.", "Wavevectors q are in the reciprocal axes of the conventional cell.", "The remaining notes are on the crystal's structure and ground state.", "The gap in r²SCAN+rVV10 is typically 20 to 30% too narrow, by our tests."], "caution": "Some of these results are doubtful; see the notes after them.", "structure": {"cell": {"a": 7.191, "b": 8.583, "c": 9.417}, "sites": [["Rb", "4g", 0, 0.2641, 0], ["P", "4i", 0, 0, 0.3427], ["Se", "8m", 0.2539, 0, 0.2263], ["S", "4h", 0, 0.1819, 0.5]], "relaxed_in": "r²SCAN+rVV10", "starting_structure": "a calculated one, made by putting other elements into a structure from the Materials Project or the Crystallography Open Database and relaxing it with the learned potential PET-OMat"}, "values": {"conductivity_W_per_m_K": 0.46, "conductivity_by_axis_W_per_m_K": {"a": 0.63, "b": 0.3, "c": 0.44}, "isotopically_pure_conductivity_W_per_m_K": 0.46, "conductivity_in_100_nm_grains_W_per_m_K": 0.42, "conductivity_by_axis_within_one_100_nm_grain_W_per_m_K": {"a": 0.59, "b": 0.26, "c": 0.39}, "frequency_below_which_heat_is_carried_in_100_nm_grains_cm-1": {"50%": 34, "90%": 430}, "percent_of_heat_by_the_lowest_three_branches_in_100_nm_grains": 59, "lattice_thermal_diffusivity_mm2_per_s": 0.35, "isochoric_heat_capacity_MJ_per_m3_K": 1.29, "heat_carriers": {"median_free_path_nm": 3.5, "median_speed_km_per_s": 1.5, "median_lifetime_ps": 2.6, "percent_of_heat_capacity_that_carries_half_the_heat": 2.1}, "heat_carriers_along_the_best_direction": {"median_speed_km_per_s": 1.3, "median_lifetime_ps": 1.7, "percent_of_heat_capacity_that_carries_half_the_heat": 2.2}, "heat_carriers_along_the_worst_direction": {"median_speed_km_per_s": 1.1, "median_lifetime_ps": 6.3, "percent_of_heat_capacity_that_carries_half_the_heat": 0.24}, "frequency_below_which_heat_is_carried_cm-1": {"50%": 30, "90%": 207}, "percent_of_heat_by_frequency_cm-1": {"0 to 50": 70, "50 to 100": 10, "100 to 150": 7, "150 to 200": 0, "200 to 250": 4, "250 to 300": 0, "300 to 350": 0, "350 to 400": 0, "400 to 450": 6, "over 450": 4}, "percent_of_heat_by_branch": {"1": 15, "2": 24, "3": 24, "4": 2, "5": 2, "6": 3, "7 to 30": 28}, "modes_that_carry_the_most_heat": [{"branch": 3, "at": "q = (0, 0, 1/7)", "equivalent_wavevectors": 2, "frequency_cm-1": 15, "speed_km_per_s": 2.9, "lifetime_ps": 30, "percent_of_heat": 4.1}, {"branch": 2, "at": "q = (0, 1/7, 1/7)", "equivalent_wavevectors": 4, "frequency_cm-1": 11, "speed_km_per_s": 1.4, "lifetime_ps": 61, "percent_of_heat": 3.7}, {"branch": 3, "at": "q = (1/9, 1/7, 0)", "equivalent_wavevectors": 4, "frequency_cm-1": 20, "speed_km_per_s": 3.1, "lifetime_ps": 9.7, "percent_of_heat": 2.8}, {"branch": 3, "at": "q = (0, 1/7, 0)", "equivalent_wavevectors": 2, "frequency_cm-1": 13, "speed_km_per_s": 2.3, "lifetime_ps": 29, "percent_of_heat": 2.8}, {"branch": 3, "at": "q = (1/9, 0, 0)", "equivalent_wavevectors": 2, "frequency_cm-1": 18, "speed_km_per_s": 3.4, "lifetime_ps": 9.8, "percent_of_heat": 1.9}, {"branch": 3, "at": "q = (1/9, 0, 1/7)", "equivalent_wavevectors": 4, "frequency_cm-1": 19, "speed_km_per_s": 3.1, "lifetime_ps": 6.5, "percent_of_heat": 1.8}, {"branch": 2, "at": "q = (1/9, 1/7, 0)", "equivalent_wavevectors": 4, "frequency_cm-1": 13, "speed_km_per_s": 1.9, "lifetime_ps": 16, "percent_of_heat": 1.6}, {"branch": 3, "at": "q = (0, 1/7, 1/7)", "equivalent_wavevectors": 4, "frequency_cm-1": 21, "speed_km_per_s": 2.7, "lifetime_ps": 6.8, "percent_of_heat": 1.5}], "heat_capacity_weighted_anharmonic_linewidth_percent_of_frequency": 7.9, "that_linewidth_without_four_phonon_scattering_percent": 4.8, "cubic_forces_at_classical_thermal_displacements_percent_of_harmonic": 19, "four_phonon_percent_of_heat_carrying_phonons_scattering": 32, "tunnelling_percent_of_conductivity": 24}, "ground_state": {"method": "r²SCAN+rVV10", "program": "dft", "energy_above_hull_meV_per_atom": 13, "magnetic_order": "none"}, "notes_on_the_results": {"notes": ["The conductivity would be 63% higher without four-phonon scattering, and 1% lower in the relaxation-time approximation.", "Our own correction for the longest sound waves, which phono3py's mesh samples poorly, gives 8% of the conductivity.", "The grains' walls are taken to scatter every phonon. The conductivity in grains includes 0.11 W/(m K) of tunnelling, which was calculated again with the walls' scattering added to the modes' widths. The values by axis within one grain include tunnelling.", "Tunnelling isn't calculated again for the mean values without four-phonon scattering and with one isotope of each element, but is held at 0.11 W/(m K).", "By the fitted force constants, the lowest optical mode at Γ is 37 cm⁻¹, with 74% of its kinetic energy on Se and 21% on S; and the lowest mode of the waves that double the cell, at q = (0, 1/2, 1/2), is 15 cm⁻¹, with 44% of its kinetic energy on Se, 26% on S, 19% on Rb and 11% on P. Under 40 cm⁻¹ the fit can be off by tens of cm⁻¹, and can hide a weak instability. A mode can be low because its atoms are heavy, so these shares needn't show which atom is held most loosely.", "At 300 K its phonons are strongly damped. Heat then also shifts their frequencies, which is left out, and can change the value by a third or more.", "A separate calculation of its harmonic spectrum, by frozen waves, found no imaginary mode at its own wavevectors."]}, "run_times": {"this_property": ["Drawing of randomly displaced supercells: 2 s on 4 vCPUs (AMD EPYC).", "r²SCAN+rVV10 single point, 132 runs: from 5 s (30 atoms, 2×2×2 k-mesh) to 42 s (50 atoms, 16 k-points) on 16 vCPUs, summing to 35 min.", "r²SCAN DFPT permittivity and Born charges with their ground state (10 atoms, 96 k-points, further k-points of its own for the field's response): 54 s on 16 vCPUs (Intel Xeon).", "phono3py and FourPhonon, phonon Boltzmann transport with three-phonon scattering and randomly sampled four-phonon processes, after a fit of force constants to given forces (10 atoms, 882 three-phonon q-points): 2.4 min on 16 vCPUs (Intel Xeon).", "Together these used 10 vCPU-hours."]}}